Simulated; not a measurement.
{"series": "one dangling bond's passivants (at H150, a dangling bond on Si, backed by two N and one O) in a stack of Si₄O₅N₂ on Si(001), by the passivant", "what_changes": "the passivant", "about": "These values are gathered from the members' own records, and the series may have further members that aren't given here. A pair of members is compared in the methods that have both. The methods disagree on it if two put it in opposite orders, each by more than any stated margin, and it's otherwise too close to tell if one is within that margin. Signs are counted likewise. A percentage is null where the mean size is within the margin. Agreement between methods doesn't show that they're right.", "quantities": [{"quantity": "the energy that passivation takes up, in eV, with atoms exchanged with their elements and the Fermi level at mid-gap in Si", "methods_and_checks": ["Plane-wave PAW DFT, with waves that fade out about a cutoff of 510 eV and end at 561, the one k-point (¼, ¼, ¼) and 0.01 eV of Gaussian smearing. The meta-GGA r²SCAN and the screened hybrid HSE06 each relaxed all the atoms, at a fixed lattice. The learned potential PET-MAD proposed the forms. Each defect is in its lowest held charge, and a group such as OH is whole unless a note says otherwise. A layer's band edges are calculated apart, in the same functional on a k-mesh, and lined up by the potential at its inner atoms. They are the bulk material's, and lack a thin layer's confinement, though a monolayer's are those of the lone sheet. A crystal's have r²SCAN's shift from spin–orbit coupling, which nothing else has, and a glass's lie in the tails of its bands. Against 10 measured activation energies of H₂'s reaction with dangling bonds and of the H's loss, with zero-point terms, HSE06 was 0.35 eV off on average (16% of their size). That missed our marks, but beat predicting no change between like cases. The others' mean misses were: HISS 0.36 eV (17%), r²SCAN 0.39 eV (18%). At the Si and Ge of a channel, its barriers counted from H₂ in the gas were on average 0.33 eV too low (21%), and its energies to free an H atom 0.48 eV too high (18%). Some of the measured barriers count from H₂ dissolved in the oxide, which could move that first error by 0.1 eV (6%) either way. Those are all in Si, SiGe, SiC or SiO₂, and no other material's, passivant's or step's energy was checked. r²SCAN's anharmonic X–H stretches were on average 2.6% from 12 measured ones, some of them on free surfaces. That failed our check, as it did no better between like cases than predicting no change. Against 10 measured levels of dangling bonds at Si and SiC under SiO₂, HSE06 was 0.58 eV off on average (28% of the gap). That failed our check, as it did no better between like cases than predicting no change. On Si its +1/0 levels were on average 0.31 eV too low (28%), and its 0/−1 levels 0.13 eV too high (12%). On SiC those of a C adatom over a second-layer C, which may not be the measured centre, were 2.01 eV too high (62%). Against 46 measured levels of main-group defects in bulk crystals, placed in the middle of such stacks' channels, HSE06 gave a value for 43, and was 0.13 eV off on average (7% of the gap). That missed our marks, but beat predicting no change between like cases. Against 24 measured levels of transition metals placed likewise, HSE06 was 0.18 eV off on average (13% of the gap). That passed our check. Against 9 measured levels in insulators, which are less surely assigned, HSE06 gave a value for 7, and was 0.54 eV off on average (8% of the insulator's calculated gap), mostly too low. That missed our marks, but beat predicting no change between like cases. Against 36 measured valence offsets at insulators, HSE06 was 0.73 eV off on average (36% of their size), mostly too low. That missed our marks, but beat predicting no change between like cases. HSE06's isotropic hyperfine couplings were a median of 22% from 9 measured ones. That missed our marks, but beat predicting no change between like cases."], "members": [{"member": "Al in place of the Si", "note": "At mid-gap HSE06 has the charge +1 when bare, and 0 with the passivant.", "HSE06": -1.49, "HISS": -1.55, "r²SCAN": -1.7}, {"member": "As in place of the Si", "note": "At mid-gap HSE06 has the charge +1 when bare, and 0 with the passivant.", "HSE06": 1.87, "HISS": 2.04, "r²SCAN": 1.76}, {"member": "B in place of the Si", "note": "At mid-gap HSE06 has the charge +1 when bare, and 0 with the passivant.", "HSE06": -0.15, "HISS": 0.0, "r²SCAN": -0.28}, {"member": "Br", "note": "At mid-gap HSE06 has the charge +1 when bare, and 0 with the passivant. The stack was built round an H atom at this site, so a larger passivant may have less room than one that was there as the insulator grew.", "HSE06": -1.86, "HISS": -1.96, "r²SCAN": -2.25}, {"member": "CH₃", "note": "At mid-gap HSE06 has the charge +1 when bare, and 0 with the passivant. The stack was built round an H atom at this site, so a larger passivant may have less room than one that was there as the insulator grew.", "HSE06": -1.95, "HISS": -2.09, "r²SCAN": -2.19}, {"member": "Cl", "note": "At mid-gap HSE06 has the charge +1 when bare, and 0 with the passivant. The stack was built round an H atom at this site, so a larger passivant may have less room than one that was there as the insulator grew.", "HSE06": -2.48, "HISS": -2.61, "r²SCAN": -2.86}, {"member": "F", "note": "At mid-gap HSE06 has the charge +1 when bare, and 0 with the passivant. The stack was built round an H atom at this site, so a larger passivant may have less room than one that was there as the insulator grew.", "HSE06": -5.34, "HISS": -5.61, "r²SCAN": -5.67}, {"member": "H", "note": "At mid-gap HSE06 has the charge +1 when bare, and 0 with the passivant.", "HSE06": -1.26, "HISS": -1.32, "r²SCAN": -1.46}, {"member": "NH₂", "note": "At mid-gap HSE06 has the charge +1 when bare, and 0 with the passivant. The stack was built round an H atom at this site, so a larger passivant may have less room than one that was there as the insulator grew.", "HSE06": -2.55, "HISS": -2.79, "r²SCAN": -2.81}, {"member": "O", "note": "At mid-gap HSE06 has the charge +1 when bare, and −1 with the passivant. The stack was built round an H atom at this site, so a larger passivant may have less room than one that was there as the insulator grew. In HSE06 the passivant isn't only a cap, as it also bonds to other atoms: in charge −1, Si161. Such a charge's energies aren't those of one bond.", "HSE06": -3.4, "HISS": -3.52, "r²SCAN": -3.84}, {"member": "OH", "note": "At mid-gap HSE06 has the charge +1 when bare, and 0 with the passivant. The stack was built round an H atom at this site, so a larger passivant may have less room than one that was there as the insulator grew.", "HSE06": -4.62, "HISS": -4.92, "r²SCAN": -4.9}, {"member": "P in place of the Si", "note": "At mid-gap HSE06 has the charge +1 when bare, and 0 with the passivant.", "HSE06": 1.15, "HISS": 1.27, "r²SCAN": 1.08}, {"member": "S", "note": "At mid-gap HSE06 has the charge +1 when bare, and −1 with the passivant. The stack was built round an H atom at this site, so a larger passivant may have less room than one that was there as the insulator grew.", "HSE06": -0.1, "HISS": -0.12, "r²SCAN": -0.55}, {"member": "SH", "note": "At mid-gap HSE06 has the charge +1 when bare, and 0 with the passivant. The stack was built round an H atom at this site, so a larger passivant may have less room than one that was there as the insulator grew.", "HSE06": -1.46, "HISS": -1.59, "r²SCAN": -1.73}, {"member": "Sb in place of the Si", "note": "At mid-gap HSE06 has the charge +1 when bare, and 0 with the passivant.", "HSE06": 1.74, "HISS": 1.9, "r²SCAN": 1.48}], "agreement": {"margin": 0.05, "all methods": {"on_each_member's_sign": {"agree": 14, "disagree": 0, "too_close_to_tell": 1}, "on_each_pair's_order": {"agree": 101, "disagree": 1, "too_close_to_tell": 3}}, "HISS against HSE06": {"on_each_member's_sign": {"agree": 14, "disagree": 0, "too_close_to_tell": 1}, "on_each_pair's_order": {"agree": 103, "disagree": 0, "too_close_to_tell": 2}, "mean_difference": -0.0647, "mean_absolute_difference_as_percent_of_the_mean_size": 6.9, "mean_absolute_difference_in_changes_between_members_as_percent_of_their_mean_size": 7.2}, "r²SCAN against HSE06": {"on_each_member's_sign": {"agree": 15, "disagree": 0}, "on_each_pair's_order": {"agree": 101, "disagree": 1, "too_close_to_tell": 3}, "mean_difference": -0.268, "mean_absolute_difference_as_percent_of_the_mean_size": 12.8, "mean_absolute_difference_in_changes_between_members_as_percent_of_their_mean_size": 5.5}}}, {"quantity": "the level 0/−1 with the passivant, in eV over the valence edge of Si", "methods_and_checks": ["Plane-wave PAW DFT, with waves that fade out about a cutoff of 510 eV and end at 561, the one k-point (¼, ¼, ¼) and 0.01 eV of Gaussian smearing. The meta-GGA r²SCAN and the screened hybrid HSE06 each relaxed all the atoms, at a fixed lattice. The learned potential PET-MAD proposed the forms. Each defect is in its lowest held charge, and a group such as OH is whole unless a note says otherwise. A layer's band edges are calculated apart, in the same functional on a k-mesh, and lined up by the potential at its inner atoms. They are the bulk material's, and lack a thin layer's confinement, though a monolayer's are those of the lone sheet. A crystal's have r²SCAN's shift from spin–orbit coupling, which nothing else has, and a glass's lie in the tails of its bands. Against 10 measured activation energies of H₂'s reaction with dangling bonds and of the H's loss, with zero-point terms, HSE06 was 0.35 eV off on average (16% of their size). That missed our marks, but beat predicting no change between like cases. The others' mean misses were: HISS 0.36 eV (17%), r²SCAN 0.39 eV (18%). At the Si and Ge of a channel, its barriers counted from H₂ in the gas were on average 0.33 eV too low (21%), and its energies to free an H atom 0.48 eV too high (18%). Some of the measured barriers count from H₂ dissolved in the oxide, which could move that first error by 0.1 eV (6%) either way. Those are all in Si, SiGe, SiC or SiO₂, and no other material's, passivant's or step's energy was checked. r²SCAN's anharmonic X–H stretches were on average 2.6% from 12 measured ones, some of them on free surfaces. That failed our check, as it did no better between like cases than predicting no change. Against 10 measured levels of dangling bonds at Si and SiC under SiO₂, HSE06 was 0.58 eV off on average (28% of the gap). That failed our check, as it did no better between like cases than predicting no change. On Si its +1/0 levels were on average 0.31 eV too low (28%), and its 0/−1 levels 0.13 eV too high (12%). On SiC those of a C adatom over a second-layer C, which may not be the measured centre, were 2.01 eV too high (62%). Against 46 measured levels of main-group defects in bulk crystals, placed in the middle of such stacks' channels, HSE06 gave a value for 43, and was 0.13 eV off on average (7% of the gap). That missed our marks, but beat predicting no change between like cases. Against 24 measured levels of transition metals placed likewise, HSE06 was 0.18 eV off on average (13% of the gap). That passed our check. Against 9 measured levels in insulators, which are less surely assigned, HSE06 gave a value for 7, and was 0.54 eV off on average (8% of the insulator's calculated gap), mostly too low. That missed our marks, but beat predicting no change between like cases. Against 36 measured valence offsets at insulators, HSE06 was 0.73 eV off on average (36% of their size), mostly too low. That missed our marks, but beat predicting no change between like cases. HSE06's isotropic hyperfine couplings were a median of 22% from 9 measured ones. That missed our marks, but beat predicting no change between like cases."], "members": [{"member": "As in place of the Si", "HSE06": 2.15, "HISS": 2.47, "TASK": 1.96, "r²SCAN": 1.71}, {"member": "S", "note": "The stack was built round an H atom at this site, so a larger passivant may have less room than one that was there as the insulator grew.", "HSE06": 0.46, "HISS": 0.72, "TASK": 0.02, "r²SCAN": 0.16}], "agreement": {"margin": 0.05, "HISS against HSE06": {"on_each_member's_sign": {"agree": 2, "disagree": 0}, "on_each_pair's_order": {"agree": 1, "disagree": 0}, "mean_difference": 0.29, "mean_absolute_difference_as_percent_of_the_mean_size": 22.2, "mean_absolute_difference_in_changes_between_members_as_percent_of_their_mean_size": 3.6}, "TASK against HSE06": {"on_each_member's_sign": {"agree": 1, "disagree": 0, "too_close_to_tell": 1}, "on_each_pair's_order": {"agree": 1, "disagree": 0}, "mean_difference": -0.315, "mean_absolute_difference_as_percent_of_the_mean_size": 24.1, "mean_absolute_difference_in_changes_between_members_as_percent_of_their_mean_size": 14.8}, "r²SCAN against HSE06": {"on_each_member's_sign": {"agree": 2, "disagree": 0}, "on_each_pair's_order": {"agree": 1, "disagree": 0}, "mean_difference": -0.37, "mean_absolute_difference_as_percent_of_the_mean_size": 28.4, "mean_absolute_difference_in_changes_between_members_as_percent_of_their_mean_size": 8.3}}}, {"quantity": "the binding energy against the free atoms or radicals, in eV, with the Fermi level at mid-gap in Si", "methods_and_checks": ["Plane-wave PAW DFT, with waves that fade out about a cutoff of 510 eV and end at 561, the one k-point (¼, ¼, ¼) and 0.01 eV of Gaussian smearing. The meta-GGA r²SCAN and the screened hybrid HSE06 each relaxed all the atoms, at a fixed lattice. The learned potential PET-MAD proposed the forms. Each defect is in its lowest held charge, and a group such as OH is whole unless a note says otherwise. A layer's band edges are calculated apart, in the same functional on a k-mesh, and lined up by the potential at its inner atoms. They are the bulk material's, and lack a thin layer's confinement, though a monolayer's are those of the lone sheet. A crystal's have r²SCAN's shift from spin–orbit coupling, which nothing else has, and a glass's lie in the tails of its bands. Against 10 measured activation energies of H₂'s reaction with dangling bonds and of the H's loss, with zero-point terms, HSE06 was 0.35 eV off on average (16% of their size). That missed our marks, but beat predicting no change between like cases. The others' mean misses were: HISS 0.36 eV (17%), r²SCAN 0.39 eV (18%). At the Si and Ge of a channel, its barriers counted from H₂ in the gas were on average 0.33 eV too low (21%), and its energies to free an H atom 0.48 eV too high (18%). Some of the measured barriers count from H₂ dissolved in the oxide, which could move that first error by 0.1 eV (6%) either way. Those are all in Si, SiGe, SiC or SiO₂, and no other material's, passivant's or step's energy was checked. r²SCAN's anharmonic X–H stretches were on average 2.6% from 12 measured ones, some of them on free surfaces. That failed our check, as it did no better between like cases than predicting no change. Against 10 measured levels of dangling bonds at Si and SiC under SiO₂, HSE06 was 0.58 eV off on average (28% of the gap). That failed our check, as it did no better between like cases than predicting no change. On Si its +1/0 levels were on average 0.31 eV too low (28%), and its 0/−1 levels 0.13 eV too high (12%). On SiC those of a C adatom over a second-layer C, which may not be the measured centre, were 2.01 eV too high (62%). Against 46 measured levels of main-group defects in bulk crystals, placed in the middle of such stacks' channels, HSE06 gave a value for 43, and was 0.13 eV off on average (7% of the gap). That missed our marks, but beat predicting no change between like cases. Against 24 measured levels of transition metals placed likewise, HSE06 was 0.18 eV off on average (13% of the gap). That passed our check. Against 9 measured levels in insulators, which are less surely assigned, HSE06 gave a value for 7, and was 0.54 eV off on average (8% of the insulator's calculated gap), mostly too low. That missed our marks, but beat predicting no change between like cases. Against 36 measured valence offsets at insulators, HSE06 was 0.73 eV off on average (36% of their size), mostly too low. That missed our marks, but beat predicting no change between like cases. HSE06's isotropic hyperfine couplings were a median of 22% from 9 measured ones. That missed our marks, but beat predicting no change between like cases."], "members": [{"member": "Br", "note": "At mid-gap HSE06 has the charge +1 when bare, and 0 with the passivant. The stack was built round an H atom at this site, so a larger passivant may have less room than one that was there as the insulator grew.", "HSE06": 2.99, "HISS": 3.02, "r²SCAN": 3.4}, {"member": "CH₃", "note": "At mid-gap HSE06 has the charge +1 when bare, and 0 with the passivant. The stack was built round an H atom at this site, so a larger passivant may have less room than one that was there as the insulator grew.", "HSE06": 3.06, "HISS": 3.09, "r²SCAN": 3.29}, {"member": "Cl", "note": "At mid-gap HSE06 has the charge +1 when bare, and 0 with the passivant. The stack was built round an H atom at this site, so a larger passivant may have less room than one that was there as the insulator grew.", "HSE06": 3.79, "HISS": 3.82, "r²SCAN": 4.15}, {"member": "F", "note": "At mid-gap HSE06 has the charge +1 when bare, and 0 with the passivant. The stack was built round an H atom at this site, so a larger passivant may have less room than one that was there as the insulator grew.", "HSE06": 6.11, "HISS": 6.26, "r²SCAN": 6.52}, {"member": "H", "note": "At mid-gap HSE06 has the charge +1 when bare, and 0 with the passivant.", "HSE06": 3.52, "HISS": 3.59, "r²SCAN": 3.79}, {"member": "NH₂", "note": "At mid-gap HSE06 has the charge +1 when bare, and 0 with the passivant. The stack was built round an H atom at this site, so a larger passivant may have less room than one that was there as the insulator grew.", "HSE06": 4.03, "HISS": 4.14, "r²SCAN": 4.29}, {"member": "O", "note": "At mid-gap HSE06 has the charge +1 when bare, and −1 with the passivant. The stack was built round an H atom at this site, so a larger passivant may have less room than one that was there as the insulator grew. In HSE06 the passivant isn't only a cap, as it also bonds to other atoms: in charge −1, Si161. Such a charge's energies aren't those of one bond.", "HSE06": 6.11, "HISS": 6.06, "r²SCAN": 6.66}, {"member": "OH", "note": "At mid-gap HSE06 has the charge +1 when bare, and 0 with the passivant. The stack was built round an H atom at this site, so a larger passivant may have less room than one that was there as the insulator grew.", "HSE06": 5.01, "HISS": 5.15, "r²SCAN": 5.35}, {"member": "S", "note": "At mid-gap HSE06 has the charge +1 when bare, and −1 with the passivant. The stack was built round an H atom at this site, so a larger passivant may have less room than one that was there as the insulator grew.", "HSE06": 2.94, "HISS": 2.82, "r²SCAN": 3.5}, {"member": "SH", "note": "At mid-gap HSE06 has the charge +1 when bare, and 0 with the passivant. The stack was built round an H atom at this site, so a larger passivant may have less room than one that was there as the insulator grew.", "HSE06": 2.81, "HISS": 2.83, "r²SCAN": 3.17}], "agreement": {"margin": 0.05, "all methods": {"on_each_member's_sign": {"agree": 10, "disagree": 0}, "on_each_pair's_order": {"agree": 40, "disagree": 4, "too_close_to_tell": 1}}, "HISS against HSE06": {"on_each_member's_sign": {"agree": 10, "disagree": 0}, "on_each_pair's_order": {"agree": 42, "disagree": 0, "too_close_to_tell": 3}, "mean_difference": 0.041, "mean_absolute_difference_as_percent_of_the_mean_size": 1.9, "mean_absolute_difference_in_changes_between_members_as_percent_of_their_mean_size": 6.6}, "r²SCAN against HSE06": {"on_each_member's_sign": {"agree": 10, "disagree": 0}, "on_each_pair's_order": {"agree": 41, "disagree": 2, "too_close_to_tell": 2}, "mean_difference": 0.375, "mean_absolute_difference_as_percent_of_the_mean_size": 9.3, "mean_absolute_difference_in_changes_between_members_as_percent_of_their_mean_size": 9.1}}}]}